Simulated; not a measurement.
{"formula": "LiCe2NiS5", "space_group": "Cmc2_1", "property": "electric field gradients and quadrupole couplings", "method": {"name": "r²SCAN", "program": "our DFT code", "known_error": "In our tests on 74 crystals, none a known magnet or with a U, 83 quadrupole couplings lay typically 10% from the measured ones, but small ones can be far off, and in four salts with nearly degenerate d orbitals Fe's Mössbauer splittings were mostly 1.6 to 3 times too large."}, "notes": ["The gradients are for atoms at rest. Vzz is the tensor's principal value of largest size. A coupling is the size of eQVzz/h, for the isotope's tabulated quadrupole moment Q (Stone, IAEA, INDC(NDS)-0833, 2021). A site's number counts its element's sites in the structure's order.", "Spin–orbit coupling is left out, which can move the gradients at and beside Ce. In our tests it moved some heavy elements' by next to nothing, and Bi's in Bi₂Se₃ by over half.", "The gradient at Ni is less sure than the known error says. In our repeats of gradients over 0.3 × 10²¹ V/m² that passed our other checks, our DFT code's and VASP's sizes differed by over a quarter at 17 of 48 sites of Ni and 12 of 44 of Ir, against 4% of all others.", "The gradients are those of the magnetic state, whose order, uneven filling of the orbitals or slight distortion can give a site a gradient or an asymmetry that the structure's symmetry forbids. Where it makes a site's atoms differ, the largest is given. An NQR line leaves out the hyperfine field of that order, which would split it.", "The remaining notes are on the crystal's structure and ground state.", "r²SCAN leaves the 4f electron of trivalent Ce at the Fermi level, which can make an insulator a metal. A partly filled 4f shell has several states in r²SCAN, and a calculation can end in one that is up to 0.1 eV per atom above the lowest.", "Without a U, r²SCAN can turn an insulating sulfide or selenide with moments into a metal, as r²SCAN did GaV₄S₈ in our tests, though most such metals had no gap in HSE06 either.", "r²SCAN can give a metal moments that are too large, or that the real one lacks, and can choose the wrong order."], "caution": "Some of these results are doubtful; see the notes after them.", "structure": {"cell": {"a": 3.959, "b": 16.062, "c": 11.211}, "sites": [["Li", "4a", 0, 0.1916, 0], ["Ce", "4a", 0, 0.1292, 0.3052], ["Ce", "4a", 0, 0.124, 0.6707], ["Ni", "4a", 0, 0.4448, 0.4137], ["S", "4a", 0, 0.0254, 0.9873], ["S", "4a", 0, 0.3022, 0.6552], ["S", "4a", 0, 0.3154, 0.3324], ["S", "4a", 0, 0.3448, 0.9888], ["S", "4a", 0, 0.4963, 0.7336]], "relaxed_in": "r²SCAN", "starting_structure": "a calculated one from the Alexandria database"}, "values": {"sites": {"Li": {"Vzz_1e21_V_per_m2": -0.05, "asymmetry": 0.95, "Vzz_axis": "towards a neighbouring S", "isotope": "7Li", "quadrupole_coupling_size_MHz": 0.052, "highest_NQR_line_MHz": 0.03}, "Ce1": {"Vzz_1e21_V_per_m2": null}, "Ce2": {"Vzz_1e21_V_per_m2": null}, "Ni": {"Vzz_1e21_V_per_m2": 4.4, "asymmetry": 0.98, "isotope": "61Ni", "quadrupole_coupling_size_MHz": 17.2, "highest_NQR_line_MHz": 9.88}, "S1": {"Vzz_1e21_V_per_m2": -3.91, "asymmetry": 0.54, "isotope": "33S", "quadrupole_coupling_size_MHz": 6.57, "highest_NQR_line_MHz": 3.44}, "S2": {"Vzz_1e21_V_per_m2": 0.69, "asymmetry": 0.9, "isotope": "33S", "quadrupole_coupling_size_MHz": 1.16, "highest_NQR_line_MHz": 0.655}, "S3": {"Vzz_1e21_V_per_m2": 5.36, "asymmetry": 0.04, "isotope": "33S", "quadrupole_coupling_size_MHz": 8.99, "highest_NQR_line_MHz": 4.49}, "S4": {"Vzz_1e21_V_per_m2": -3.51, "asymmetry": 0.0, "isotope": "33S", "quadrupole_coupling_size_MHz": 5.9, "highest_NQR_line_MHz": 2.95}, "S5": {"Vzz_1e21_V_per_m2": 3.37, "asymmetry": 0.24, "isotope": "33S", "quadrupole_coupling_size_MHz": 5.65, "highest_NQR_line_MHz": 2.85}}}, "ground_state": {"method": "r²SCAN", "program": "our DFT code", "energy_above_hull_meV_per_atom": 58, "magnetic_order": "antiferromagnetic"}, "notes_on_the_results": {"notes": ["In 10²¹ V/m², Vzz comes out as −8.73 (asymmetry 0.91) at Ce1 and −5.94 (asymmetry 0.11) at Ce2. That isn't given as a value, since the f shell may be partly filled, and this calculation can't be relied on for which of its orbitals are filled.", "At Ni, S1, S2, S3, S4 and S5, a coarser mesh of k-points may change the gradient by up to a quarter, or by 0.04 × 10²¹ V/m² where it is small.", "Where the asymmetry is near 1, Vzz's sign and axis say little.", "The remaining notes are on the crystal's structure and ground state.", "In its magnetic order, a distortion shifts atoms by up to 0.01 Å, which is averaged out in the structure that is given."]}, "run_times": {"this_property": ["Our DFT code, r²SCAN single point with electric field gradients, with its SCF unconverged (36 atoms, 144 k-points, spin-polarised): 17 min on 16 vCPUs (Intel Xeon).", "Our DFT code, r²SCAN single point with electric field gradients (36 atoms, 144 k-points, spin-polarised): 18 min on 32 vCPUs (Intel Xeon).", "Our DFT code, r²SCAN single point with electric field gradients (36 atoms, 90 k-points, spin-polarised): 39 min on 16 vCPUs (Intel Xeon).", "Together these used 25 vCPU-hours."]}}